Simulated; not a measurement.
{"fragment": "Co(CH3N(CH3)CH2CHN(CH3)CH3)", "formula": "CoC6H15N2", "face": "CoSi₂(111)", "about": "Part of a network of reactions for the thermal atomic layer deposition of CoSi2 on itself. The slab was cut from the crystal at rev-vdW-DF2's lattice (a = 5.349 Å), and is 10.7 Å thick, with its lowest 50% of atoms held and Si outermost. In rev-vdW-DF2 it had the lowest surface energy of 18 endings of 9 low-index faces that aren't polar, each in its smallest cell, at chemical potentials midway between those of the film's equilibria with its two neighbouring solids. In rev-vdW-DF2's tests of this slab with Cl, CO and an adatom, a finer k-mesh than the energies' moved an energy of adsorption by up to 0.02 eV (1.6%), a wider cell (where the site was the same) by 0.01 eV (1.2%), and more held layers by 0.09 eV (7.5%), where the percentages are of those energies' mean size.", "method": "Plane-wave PAW DFT. rev-vdW-DF2 made the structures and vibrations, from starts that learned potentials proposed, and r²SCAN+rVV10, optB88-vdW and RPBE are single points on those structures. optB88-vdW is close kin to rev-vdW-DF2, so their agreement shows little, and RPBE has no dispersion, so it binds large fragments too weakly. A star marks what is adsorbed. Each fragment is alone in its cell on a clean face, where a film that grows is crowded and rough. Energies are electronic, with no zero-point energy unless they say so. The slab is Co36Si72, with its lowest 54 atoms held, in a cell of 1.12 nm² by 27.5 Å, with a dipole correction. Its k-mesh is 2×2 shifted for structures and 3×3 shifted for energies, which are extrapolated from a Gaussian smearing of 0.2 eV. Each energy had a search for lower electronic states. rev-vdW-DF2's also tested for a magnet, and the other methods have spin only where it found one. Free molecules and solids were relaxed in rev-vdW-DF2 too, in cells and meshes of their own, and each method has one cutoff for them and the slab. Atoms count as bonded within 1.22 times the sum of their covalent radii plus 0.1 Å, and hollows of different stacking aren't told apart. Wavenumbers are with the slab held still, so by the reduced mass the stretch of a bond to one of its atoms is too low, by up to about half where that atom is much the lighter.", "search": "The learned potential PET-MAD relaxed 112 starts, which were made by docking it at random sites. It then tried 96 changes to the lowest. Another learned potential relaxed 144 more starts. DFT relaxed 4 of the proposed structures.", "known_errors": ["Against 9 binding energies of H, O and small molecules on Ru, Rh and Ir, derived from measurements, the mean absolute error was 0.33 eV (29% of the mean size) in rev-vdW-DF2, 0.49 (43%) in r²SCAN+rVV10, 0.33 (29%) in optB88-vdW and 0.29 (25%) in RPBE. In rev-vdW-DF2, all of them were too strong. RPBE's error is mostly that of NH₃ and two alkanes, which it binds too weakly or not at all. In rev-vdW-DF2, 7 differences between them of over 0.2 eV (0.61 on average) were 25% off, and 100% had the right sign. So rev-vdW-DF2 missed our pass mark (0.2 eV and 25%, with differences under 50% off and 85% right in sign). Trends between faces are barely tested. No measured case had a halogen, a precursor or a large ligand, or was on Mo or a compound.", "In all 26 whole reactions that were checked against tabulated enthalpies (of metal halides, carbonyls and RuO₄), all four methods put the way from the gaseous precursor to the film too far uphill, by a mean 1.6 to 1.9 eV a molecule (47% to 57% of the mean size). Their spread doesn't show this error, and how it's shared among the steps is unknown.", "A random 75 early fragments were searched again, about three times as hard and from another seed. In rev-vdW-DF2 that found a state over 0.1 eV lower (3% of a mean formation energy) in 6 of them, by at most 0.8 eV. The larger ones among them had had about 50 to 65 starts on PET-MAD, where later ones have 112."], "first_starts_that_became_something_else_on_PET-MAD": {"CoH(CH3N(CH3)CH2CHN(CH2)CH3)*": 17}, "formation_energy_eV": {"reaction": "Co(solid) + 6 CH4(g) + 2 NH3(g) → Co(CH3N(CH3)CH2CHN(CH3)CH3)* + 7.5 H2(g)", "rev-vdW-DF2": 3.98, "r²SCAN+rVV10": 4.71, "optB88-vdW": 3.96, "RPBE": 6.83, "range": "2.87 eV, 59% of their mean size (0.75 eV without RPBE)", "signs": "agree"}, "in_rev-vdW-DF2": {"bonded": "Co to 3 Co and 4 Si; N to 1 Si", "bonds_to_the_slab_Å": {"Co1–Si(s)": [2.29, 2.35, 2.36, 2.38], "Co1–Co(s)": [2.6, 2.61, 2.67], "N16–Si(s)": [2.24]}, "own_bonds_Å": {"Co1–N6": 2.02, "C2–N6": 1.48, "N6–C7": 1.48, "Co1–C11": 1.93, "N6–C11": 1.42, "C11–C13": 1.5, "C13–N16": 1.48, "N16–C17": 1.48, "N16–C21": 1.47}, "bader_charge_e": 0.06, "bader_charges_e": {"Co1": 0.03, "C2": 0.31, "N6": -1.0, "C7": 0.31, "C11": 0.22, "C13": 0.32, "N16": -1.03, "C17": 0.28, "C21": 0.29}, "work_function_eV": {"clean": 5.15, "with_it": 3.14}, "d_band_centre_of_the_bonded_atoms_when_clean_eV": -1.26, "largest_move_of_a_slab_atom_Å": 0.36, "wavenumbers_cm-1": "55 74 91 126 128 154 183 193 201 208 245 256 263 278 298 321 331 359 424 434 448 504 510 536 801 836 856 945 999 1001 1008 1034 1071 1078 1116 1128 1142 1152 1192 1233 1251 1290 1321 1376 1381 1392 1404 1412 1417 1419 1425 1430 1435 1442 1449 1450 1453 2834 2907 2907 2910 2912 2992 2994 2996 2999 3008 3013 3032 3036 3037 3058", "poses_and_their_eV_above_it_on_the_structures_mesh": [["Co to 3 Co and 4 Si; N to 1 Si", 0.0], ["Co to 3 Co and 4 Si; N to 1 Si", 0.15], ["Co to 3 Co and 4 Si; N to 1 Si", 0.38], ["Co to 3 Co and 4 Si; C to 1 Si", 0.46]], "structure_Å": "Co1 0.00 0.00 0.84; C2 -1.32 -1.50 3.10; H3 -0.63 -2.29 2.77; H4 -2.29 -1.68 2.62; H5 -1.43 -1.53 4.20; N6 -0.81 -0.18 2.69; C7 -1.68 0.88 3.21; H8 -1.65 0.89 4.31; H9 -2.71 0.68 2.87; H10 -1.39 1.86 2.81; C11 0.60 -0.03 2.68; H12 1.12 -0.95 2.97; C13 1.22 1.24 3.20; H14 0.58 2.11 2.98; H15 1.40 1.20 4.30; N16 2.50 1.48 2.52; C17 3.51 0.46 2.87; H18 3.18 -0.53 2.55; H19 3.69 0.47 3.96; H20 4.45 0.69 2.34; C21 3.00 2.82 2.87; H22 3.97 2.99 2.37; H23 3.14 2.90 3.96; H24 2.29 3.59 2.52; Si(s) 0.07 0.08 -1.52; Co(s) -1.81 -1.01 -0.73; Co(s) 1.95 -0.95 -0.61; Co(s) 0.11 2.25 -0.60; Si(s) 0.06 -2.15 0.04; Si(s) -1.84 1.18 -0.01; Si(s) 1.98 1.22 0.36"}, "run_times": ["a search for a fragment's poses with the learned potential PET-MAD (132 atoms): 1,318 s on 16 vCPUs (AMD EPYC).", "relaxations with a learned potential, and not DFT (132 atoms): 31 s on one shared H100.", "rev-vdW-DF2 relaxation of a slab, 5 runs (108 to 132 atoms): 32 to 319 s each on 16 vCPUs (AMD EPYC, Intel Xeon).", "rev-vdW-DF2 single point on a slab, with a search for lower electronic states, 3 runs (108 to 132 atoms): 19 to 741 s each on 16 vCPUs (AMD EPYC, Intel Xeon).", "r²SCAN+rVV10 single point on a slab, with a search for lower electronic states, 2 runs (108 to 132 atoms): 115 to 180 s each on 16 vCPUs (AMD EPYC).", "optB88-vdW single point on a slab, with a search for lower electronic states, 2 runs (108 to 132 atoms): 45 to 59 s each on 16 vCPUs (AMD EPYC).", "RPBE single point on a slab, with a search for lower electronic states, 2 runs (108 to 132 atoms): 34 to 41 s each on 16 vCPUs (AMD EPYC).", "rev-vdW-DF2 force constants of an adsorbate by finite differences in the DFT code, 4 runs (132 atoms): 638 to 1,832 s each on 16 vCPUs (AMD EPYC, Intel Xeon)."]}